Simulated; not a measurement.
{"subject": "A step of wet etching: the Si–C bond of Si(OH)₃–CH=CH₂, attacked in water by HF₂⁻, with 3 further water molecules", "context": "The cluster is a free molecule that stands for one site of a low-k film, as made or after a plasma, with no lattice to hold it. The etchant is met in buffered and dilute HF. Clusters and etchants are crossed systematically, so this needn't be a workable etch, and one step's rate isn't a film's etch rate.", "cluster_smiles": "C=[CH:2][Si:1](O)(O)O", "etchant_smiles": "[F-:3].F", "numbered_atoms": "1 is the centre, 2 leaves it, and 3 or an atom like it attacks. Protons on N, O, S and halogens are free to move, so the names are of the starting forms.", "total_charge": -1, "method": {"search": "A learned potential (OrbMol-v2), with a correction for the solvent that we fitted to DFT, searched at random for the complexes, intermediates and saddles, with protons passing directly or by way of the other molecules. It kept only paths on which the named etchant breaks the named bond, though a water may bind the centre too, and which leave the cluster's other bonds whole. So an attack by another of the molecules, on another bond or on a capping group may be faster. Most of that search ran on a quicker network that we taught to copy the potential, which then refined the lowest. All structures are closed shells, so no path by way of radicals, or of the solid's own electrons and holes, was searched.", "structures_and_vibrations": "B3LYP-D4 in PySCF, in a C-PCM continuum of water with SMD's radii (but at least 2 Å for metals), then converged the lowest candidates, followed each saddle downhill to both its ends by relaxations in short steps, and gave the vibrations, by differences of its forces. Its basis is def2-SVP on H to F, and def2-TZVP on heavier atoms without the main groups' f functions, with diffuse functions on N, chalcogens and halogens. Every structure, vibration and energy here is from DFT or beyond. ", "energies": "Final energies are single points by PySCF, in the def2-TZVPD basis with density fitting, in SMD's continuum of water at 25 °C, with SMD18's radii for Br and I and at least 2 Å for each metal. Elements past Kr have def2's scalar-relativistic core potentials, and there is no other relativity, no spin–orbit coupling and no counterpoise correction. The second continuum is C-PCM, with 1.2 times the van der Waals radii (1.32 Å for H, and at least 2.4 Å for metals) and no surface tensions. The values in a vacuum are on the same structures. There most ions with two or more negative charges don't bind their last electrons, which only the basis holds in. CCSD(T) is a composite estimate of its basis limit in a vacuum, with ωB97M-V's solvation energy added: Hartree–Fock in quadruple zeta, MP2's correlation extrapolated from triple and quadruple zeta (both by PySCF), and Psi4's DLPNO-CCSD(T) less its local MP2 in triple zeta, with its normal cut-offs, but for a tight one on pairs and looser ones on triples. The bases are jun-cc-pV(n+d)Z for H, B to F and Al to Cl, cc-pwCVnZ for the d block, and aug-cc-pwCVnZ less its highest diffuse shell for the heavier p block, with core potentials from Cu on. The d block's outer cores and the heavier p block's d shells are correlated, and other cores are frozen. On 14 small reactions of ours, the local approximation was 0.014 eV (0.6% of their mean size) from canonical CCSD(T) on average, and at most 0.04 eV (3%), and bound every complex a little too weakly.", "charges_and_bond_orders": "Charges, Wiberg's bond orders (both in intrinsic atomic orbitals) and frontier levels are ωB97M-V's in SMD. Atoms are numbered by their lines in that point's own structure, and angles are in degrees.", "free_energies": "A free energy adds to each method's energy the zero-point and thermal terms of a rigid rotor and harmonic oscillator, with Grimme's free-rotor entropy for soft modes, at 1 mol/L. Each state is the lowest arrangement that was found for it, with no symmetry number or entropy of conformers, so values are for one bond. Changes of conformer and of hydrogen bonds, the moves of protons away from an intermediate's centre or within the reactants' and products' complexes, and a metal's uptake of water are all taken to be fast.", "barriers_and_rates": "The barrier is the largest rise in free energy along the path, from the separate reactants, their complex, or any intermediate that is reached before that rise's top. B3LYP-D4, with estimated thermal terms, judges which minima off the path are so reached. But where such a minimum seemed deep enough to raise the barrier, and its way in lay within about 30 kJ/mol of that top, ωB97M-V at 25 °C settles it for all methods. Every method's barrier is along the path that is lowest by ωB97M-V, which needn't be its own lowest. Rates are Eyring's, with no tunnelling or recrossing. The continuum is that of pure water at 25 °C at every temperature, which is a rough stand-in for a hot or concentrated bath, and its own entropy is counted in the energy. Bringing molecules together costs a gas's entropy here, so a barrier from the separate reactants probably grows too fast with temperature, by roughly 15 kJ/mol in 100 K, and these rates give no reliable activation energy."}, "known_errors": "These calculations missed their check against measurements, in every method. On 31 measured rates of molecules in water, ωB97M-V's barriers are 13 kJ/mol (17%) off on average, which is over a hundredfold in rate. It orders 49 of 53 clearly different pairs of molecules' rates rightly, but its differences are about as far off as the measured ones are large. Against 19 etch rates of Si, Ge and their compounds, each taken as one site's barrier, it's 27 kJ/mol (30%) off, and orders only 16 of 21 clear pairs rightly, so it doesn't predict selectivities. Its 22 activation energies are 30 kJ/mol (51%) too low on average. No molecule tested an oxidation, fluoride's attack on Si, or any bond of Si or Ge but Si–O, and nothing tested HfO₂, ZrO₂, a low-k film or any III–V compound but AlN. In our own tests, three new searches in place of the one, with an earlier and less thorough way of following them up, moved 102 barriers by 4 kJ/mol (6%) on average, 13 of them by over 10, and by at most 26. Converging and vibrating the structures again in a triple-zeta basis on every atom moved 21 smaller cases' barriers by 1.2 kJ/mol (1.4%) on average, and by at most 4. The forces leave out the grid's response. Adding it, on a finer grid, moved 34 structures' free energies by 0.3 kJ/mol on average (0.4% of a typical barrier), and by at most 3.", "separate_reactants": {"about": "The zero of every level is the cluster alone at 1 mol/L, and the etchant together with its waters at 1 mol/L, each in the continuum. The etchant's waters are arranged as in a further search, for forms with fewer hydrogen bonds, whose softer vibrations lower the free energy. ", "cluster": {"centre": "Si3", "centre's_charge": 1.85, "centre's_neighbours": [{"atoms": "Si3–C2", "group": "CH(C), which leaves", "length_ang": 1.842, "bond_order": 0.77, "charge": -0.63}, {"atoms": "Si3–O4", "group": "OH", "length_ang": 1.647, "bond_order": 0.74, "charge": -0.92, "hydrogen_bonds_accepted": 0, "angle_from_the_leaving_atom": 112}, {"atoms": "Si3–O5", "group": "OH", "length_ang": 1.643, "bond_order": 0.76, "charge": -0.91, "hydrogen_bonds_accepted": 0, "angle_from_the_leaving_atom": 107}, {"atoms": "Si3–O6", "group": "OH", "length_ang": 1.647, "bond_order": 0.74, "charge": -0.92, "hydrogen_bonds_accepted": 0, "angle_from_the_leaving_atom": 114}], "highest_filled_eV": -10.302, "lowest_empty_eV": 0.761}, "etchant_with_its_waters": {"molecules": "HF₂⁻ + 3 H₂O", "highest_filled_eV": -11.33, "imaginary_modes_counted_as_real_per_cm": ["52i"]}}, "mechanism": "associative: the centre takes a new group, and the bond breaks afterwards", "lowest_path_found": [{"point": "the reactants' complex", "molecules": "SiC₂H₆O₃ + HF₂⁻ + 3 H₂O", "free_energy_at_25_C_kJ_per_mol": {"ωB97M-V": 18.7, "PBE0-D3(BJ)": 13.2, "r²SCAN-D4": 7.4, "LC-ωPBE-D3(BJ)": 23.6, "CCSD(T)": 24.6, "ωB97M-V in C-PCM": 10.5}, "energy_without_thermal_terms_by_ωB97M-V_kJ_per_mol": -59.4, "centre": "Si3", "centre's_charge": 1.81, "centre's_neighbours": [{"atoms": "Si3–C2", "group": "CH(C), which leaves", "length_ang": 1.845, "bond_order": 0.78, "charge": -0.61}, {"atoms": "Si3–O4", "group": "OH", "length_ang": 1.652, "bond_order": 0.72, "charge": -0.91, "hydrogen_bonds_accepted": 1, "angle_from_the_leaving_atom": 112}, {"atoms": "Si3–O5", "group": "OH", "length_ang": 1.645, "bond_order": 0.77, "charge": -0.94, "hydrogen_bonds_accepted": 0, "angle_from_the_leaving_atom": 108}, {"atoms": "Si3–O6", "group": "OH", "length_ang": 1.644, "bond_order": 0.77, "charge": -0.94, "hydrogen_bonds_accepted": 0, "angle_from_the_leaving_atom": 108}]}, {"point": "saddle 1", "what": "Between the two ends of its descents, Si3–F7 forms.", "unstable_mode_per_cm": "158i", "that_mode_mostly_changes": ["Si3–F7"], "free_energy_at_25_C_kJ_per_mol": {"ωB97M-V": 66.2, "PBE0-D3(BJ)": 67.0, "r²SCAN-D4": 55.7, "LC-ωPBE-D3(BJ)": 72.6, "CCSD(T)": 74.7, "ωB97M-V in C-PCM": 67.9}, "energy_without_thermal_terms_by_ωB97M-V_kJ_per_mol": -13.0, "centre": "Si3", "centre's_charge": 1.81, "centre's_neighbours": [{"atoms": "Si3–C2", "group": "CH(C), which leaves", "length_ang": 1.853, "bond_order": 0.75, "charge": -0.59}, {"atoms": "Si3–O4", "group": "OH", "length_ang": 1.677, "bond_order": 0.68, "charge": -0.87, "hydrogen_bonds_accepted": 1, "angle_from_the_leaving_atom": 114}, {"atoms": "Si3–O5", "group": "OH", "length_ang": 1.695, "bond_order": 0.67, "charge": -0.94, "hydrogen_bonds_accepted": 0, "angle_from_the_leaving_atom": 104}, {"atoms": "Si3–O6", "group": "OH", "length_ang": 1.656, "bond_order": 0.75, "charge": -0.92, "hydrogen_bonds_accepted": 0, "angle_from_the_leaving_atom": 120}, {"atoms": "Si3–F7", "group": "F", "length_ang": 2.238, "bond_order": 0.2, "charge": -0.66, "hydrogen_bonds_accepted": 2, "angle_from_the_leaving_atom": 82}]}, {"point": "intermediate 1", "what": "an adduct", "molecules": "SiC₂H₆O₃F⁻ + HF + 3 H₂O", "free_energy_at_25_C_kJ_per_mol": {"ωB97M-V": 41.8, "PBE0-D3(BJ)": 43.8, "r²SCAN-D4": 33.1, "LC-ωPBE-D3(BJ)": 48.5, "CCSD(T)": 46.4, "ωB97M-V in C-PCM": 38.3}, "energy_without_thermal_terms_by_ωB97M-V_kJ_per_mol": -37.6, "centre": "Si3", "centre's_charge": 1.79, "centre's_neighbours": [{"atoms": "Si3–C2", "group": "CH(C), which leaves", "length_ang": 1.872, "bond_order": 0.75, "charge": -0.59}, {"atoms": "Si3–O4", "group": "OH", "length_ang": 1.81, "bond_order": 0.48, "charge": -0.81, "hydrogen_bonds_accepted": 1, "angle_from_the_leaving_atom": 95}, {"atoms": "Si3–O5", "group": "OH", "length_ang": 1.678, "bond_order": 0.71, "charge": -0.92, "hydrogen_bonds_accepted": 0, "angle_from_the_leaving_atom": 123}, {"atoms": "Si3–O6", "group": "OH", "length_ang": 1.694, "bond_order": 0.67, "charge": -0.89, "hydrogen_bonds_accepted": 1, "angle_from_the_leaving_atom": 117}, {"atoms": "Si3–F7", "group": "F", "length_ang": 1.782, "bond_order": 0.44, "charge": -0.64, "hydrogen_bonds_accepted": 1, "angle_from_the_leaving_atom": 90}]}, {"point": "saddle 2", "what": "Between the two ends of its descents, Si3–C2 breaks and H18 moves from F7 to C2.", "unstable_mode_per_cm": "912i", "that_mode_mostly_changes": ["F7–H18", "C2–H18"], "free_energy_at_25_C_kJ_per_mol": {"ωB97M-V": 129.6, "PBE0-D3(BJ)": 126.2, "r²SCAN-D4": 105.5, "LC-ωPBE-D3(BJ)": 139.5, "CCSD(T)": 136.1, "ωB97M-V in C-PCM": 131.6}, "energy_without_thermal_terms_by_ωB97M-V_kJ_per_mol": 55.6, "centre": "Si3", "centre's_charge": 1.88, "centre's_neighbours": [{"atoms": "Si3–C2", "group": "CH(C), which leaves", "length_ang": 2.216, "bond_order": 0.37, "charge": -0.63}, {"atoms": "Si3–O4", "group": "OH", "length_ang": 1.677, "bond_order": 0.69, "charge": -0.87, "hydrogen_bonds_accepted": 1, "angle_from_the_leaving_atom": 90}, {"atoms": "Si3–O5", "group": "OH", "length_ang": 1.667, "bond_order": 0.72, "charge": -0.91, "hydrogen_bonds_accepted": 0, "angle_from_the_leaving_atom": 87}, {"atoms": "Si3–O6", "group": "OH", "length_ang": 1.672, "bond_order": 0.7, "charge": -0.87, "hydrogen_bonds_accepted": 1, "angle_from_the_leaving_atom": 92}, {"atoms": "Si3–F8", "group": "F", "length_ang": 1.679, "bond_order": 0.51, "charge": -0.64, "hydrogen_bonds_accepted": 0, "angle_from_the_leaving_atom": 178}], "other_changing_bonds": [{"atoms": "C2–H18", "length_ang": 1.385, "bond_order": 0.4}, {"atoms": "F7–H18", "length_ang": 1.162, "bond_order": 0.39}]}, {"point": "the products' complex", "molecules": "SiH₃O₃F + C₂H₄ + F⁻ + 3 H₂O", "free_energy_at_25_C_kJ_per_mol": {"ωB97M-V": -81.6, "PBE0-D3(BJ)": -82.2, "r²SCAN-D4": -96.6, "LC-ωPBE-D3(BJ)": -73.3, "CCSD(T)": -80.0, "ωB97M-V in C-PCM": -87.7}, "energy_without_thermal_terms_by_ωB97M-V_kJ_per_mol": -157.7, "centre": "Si3", "centre's_charge": 1.98, "centre's_neighbours": [{"atoms": "Si3–C2", "group": "CH₂(C), which leaves", "length_ang": 5.503, "bond_order": 0, "charge": -0.35}, {"atoms": "Si3–O4", "group": "OH", "length_ang": 1.623, "bond_order": 0.78, "charge": -0.96, "hydrogen_bonds_accepted": 0}, {"atoms": "Si3–O5", "group": "OH", "length_ang": 1.623, "bond_order": 0.78, "charge": -0.95, "hydrogen_bonds_accepted": 0}, {"atoms": "Si3–O6", "group": "OH", "length_ang": 1.624, "bond_order": 0.78, "charge": -0.96, "hydrogen_bonds_accepted": 0}, {"atoms": "Si3–F8", "group": "F", "length_ang": 1.613, "bond_order": 0.61, "charge": -0.6, "hydrogen_bonds_accepted": 0}]}], "barrier": {"at_25_C_kJ_per_mol": {"ωB97M-V": 129.6, "PBE0-D3(BJ)": 126.2, "r²SCAN-D4": 105.5, "LC-ωPBE-D3(BJ)": 139.5, "CCSD(T)": 136.1, "ωB97M-V in C-PCM": 131.6}, "range_over_the_methods_kJ_per_mol": 34.0, "that_range_as_percent_of_ωB97M-V's_barrier": 26, "by_ωB97M-V_it_runs": "from the separate reactants to saddle 2", "its_parts_by_ωB97M-V_kJ_per_mol": {"energy_in_a_vacuum": 24.0, "the_continuum": 31.6, "zero_point_energy": 9.5, "thermal_enthalpy": -7.1, "minus_T_times_entropy": 71.7}, "the_same_rise_by_the_structures'_B3LYP-D4_kJ_per_mol": 150.4}, "rates": [{"celsius": 25, "barrier_by_ωB97M-V_kJ_per_mol": 129.6, "log10_of_the_rate_per_second_with_1_mol_per_L_of_etchant": {"ωB97M-V": -9.9, "PBE0-D3(BJ)": -9.3, "r²SCAN-D4": -5.7, "LC-ωPBE-D3(BJ)": -11.7, "CCSD(T)": -11.0, "ωB97M-V in C-PCM": -10.3}, "log10_of_the_dilute_rate_constant_from_the_separate_reactants_by_ωB97M-V_L_per_mol_s": -9.9}, {"celsius": 80, "barrier_by_ωB97M-V_kJ_per_mol": 142.1, "log10_of_the_rate_per_second_with_1_mol_per_L_of_etchant": {"ωB97M-V": -8.1, "PBE0-D3(BJ)": -7.6, "r²SCAN-D4": -4.6, "LC-ωPBE-D3(BJ)": -9.6, "CCSD(T)": -9.1, "ωB97M-V in C-PCM": -8.4}}], "net_reaction": {"about": "That bond's reaction with the neutral reagent, between separate molecules in the continuum with no explicit water, each at 1 mol/L but for water, which is pure. Against eight measured equilibria, ωB97M-V's net reactions are 28 kJ/mol (109%) too favourable for the four in which HF replaces a borate's OH, and 6 (47%) off on average for the rest. Against the NBS tables (Wagman et al., J. Phys. Chem. Ref. Data 11, Suppl. 2, 1982), ωB97M-V in SMD hydrates a lone HF 14 kJ/mol (43%) too weakly, and a water 4 kJ/mol (16%) too strongly, which by itself makes the side with HF too high.", "smiles": "C=C[Si](O)(O)O + F >> C=C + O[Si](O)(O)F", "free_energy_at_25_C_kJ_per_mol": {"ωB97M-V": -137.4, "PBE0-D3(BJ)": -129.7, "r²SCAN-D4": -142.1, "LC-ωPBE-D3(BJ)": -131.9, "CCSD(T)": -138.5, "ωB97M-V in C-PCM": -141.1}, "energy_without_thermal_terms_by_ωB97M-V_kJ_per_mol": -131.2}, "other_saddles_or_held_points": {"about": "These are the structures' own B3LYP-D4 energies, with no thermal terms, above the reactants' complex. None is on the paths above.", "list": [{"between": ["the reactants' complex", "an adduct"], "is_a_saddle": true, "energy_kJ_per_mol": 103.3, "changing_bonds_ang": ["Si–O 2.22", "F–H 1.08", "O–H 1.29"]}, {"between": ["the products' complex", "an intermediate with the bond broken and nothing in its place"], "is_a_saddle": false, "energy_kJ_per_mol": 124.8, "changing_bonds_ang": ["Si–F 3.28"]}, {"between": ["the reactants' complex", "an intermediate with the bond whole"], "is_a_saddle": true, "energy_kJ_per_mol": 153.3, "changing_bonds_ang": ["C–H 1.23", "O–H 1.12", "F–H 1.23", "F–H 1.41"]}]}, "starts_in_the_search": 6925, "series": ["Si(OH)₃ bound to an organic group, in which what changes is the group that leaves", "Si(OH)₃–CH=CH₂ with each etchant"], "structures_ang": {"the separate cluster": ["C 1.510 -1.035 0.882", "C 0.306 -0.459 1.038", "Si -0.606 0.404 -0.309", "O 0.299 0.530 -1.681", "O -1.063 1.862 0.295", "O -1.996 -0.348 -0.770", "H 2.040 -1.017 -0.077", "H 2.020 -1.548 1.705", "H -0.171 -0.513 2.027", "H 1.204 0.868 -1.618", "H -1.611 2.448 -0.250", "H -1.934 -1.192 -1.243"], "the reactants' complex": ["C 1.868 -0.924 3.097", "C 2.059 0.087 2.233", "Si 1.121 0.280 0.657", "O 0.081 -0.978 0.406", "O 0.280 1.691 0.732", "O 2.196 0.283 -0.587", "F -2.998 0.945 -1.181", "F -1.068 2.156 -1.499", "O -0.257 -1.865 -2.201", "O -2.519 -0.660 0.937", "O 0.731 0.651 -2.877", "H 1.130 -1.712 2.906", "H 2.437 -1.009 4.030", "H 2.814 0.845 2.484", "H 0.056 1.251 -2.485", "H -0.237 1.942 -0.075", "H 1.795 0.435 -1.483", "H -2.106 1.514 -1.344", "H -1.209 -1.991 -2.329", "H -0.869 -0.865 0.688", "H -2.704 -0.159 1.747", "H -2.766 -0.055 0.199", "H 0.324 -0.243 -2.807", "H -0.159 -1.618 -1.251"], "saddle 1": ["C -1.212 1.171 2.046", "C -0.964 -0.145 1.980", "Si 0.645 -0.868 1.413", "O 1.470 0.093 0.315", "O 1.650 -0.738 2.771", "O 0.819 -2.510 1.278", "F -0.573 -1.300 -0.414", "F 1.206 0.948 -3.558", "O -2.084 0.599 -1.291", "O 0.346 1.762 -1.482", "O 0.762 -1.730 -2.673", "H -0.472 1.916 1.732", "H -2.168 1.569 2.408", "H -1.753 -0.839 2.302", "H 0.946 -0.845 -3.039", "H 1.614 0.111 3.233", "H 0.325 -2.841 0.512", "H 0.830 1.327 -2.657", "H -1.574 -0.173 -0.912", "H 2.320 0.421 0.648", "H -0.608 1.477 -1.447", "H 0.780 1.192 -0.793", "H 0.279 -1.554 -1.828", "H -2.583 0.956 -0.541"], "intermediate 1": ["C 1.123 -3.457 -0.931", "C 0.848 -2.251 -1.453", "Si 0.339 -0.715 -0.513", "O -0.357 -1.616 0.895", "O 1.342 0.040 0.602", "O -1.192 -0.070 -0.845", "F 1.022 0.306 -1.803", "F -1.036 -0.561 2.892", "O 0.688 3.055 -1.567", "O -2.124 1.416 1.314", "O -0.195 3.346 1.075", "H 1.041 -3.659 0.143", "H 1.451 -4.298 -1.554", "H 0.971 -2.139 -2.539", "H -1.039 -2.259 0.653", "H 1.922 0.704 0.205", "H -1.205 0.505 -1.625", "H -0.711 -1.053 1.969", "H 0.381 3.149 -0.636", "H 0.823 2.094 -1.682", "H -1.827 0.813 2.028", "H -1.897 0.911 0.499", "H 0.528 3.080 1.663", "H -0.896 2.657 1.210"], "saddle 2": ["C -1.489 0.792 2.693", "C -1.536 0.809 1.343", "Si 0.258 1.313 0.144", "O -0.557 0.862 -1.250", "O 0.051 2.879 0.676", "O 1.207 0.254 1.023", "F -1.273 -1.545 0.438", "F 1.590 1.759 -0.775", "O 0.533 -0.583 -3.302", "O 2.729 -1.728 -0.276", "O 0.345 -2.679 -1.439", "H -0.668 0.304 3.237", "H -2.258 1.249 3.330", "H -2.418 1.310 0.912", "H 0.391 -2.020 -2.168", "H -0.651 3.012 1.326", "H 0.769 -0.274 1.704", "H -1.275 -0.446 0.818", "H 0.201 0.028 -2.600", "H -1.432 0.468 -1.133", "H 2.309 -0.974 0.190", "H 1.960 -2.166 -0.705", "H -0.254 -2.267 -0.777", "H 1.469 -0.357 -3.407"], "the products' complex": ["C -1.294 2.434 1.093", "C -1.838 2.230 2.297", "Si 2.009 0.367 -1.170", "O 2.199 0.224 0.435", "O 0.663 1.167 -1.596", "O 2.204 -1.033 -1.968", "F -1.078 -2.046 0.086", "F 3.227 1.305 -1.660", "O -1.573 -0.247 -1.681", "O 0.998 -3.152 -0.943", "O 0.070 -0.511 1.809", "H -0.329 2.937 0.975", "H -1.790 2.102 0.175", "H -1.341 2.561 3.216", "H -0.414 -1.113 1.171", "H -0.193 0.649 -1.661", "H 1.784 -1.858 -1.582", "H -2.803 1.724 2.413", "H -1.680 -0.698 -2.532", "H 1.400 -0.040 0.986", "H 1.510 -3.543 -0.220", "H 0.179 -2.763 -0.511", "H -0.490 0.283 1.879", "H -1.418 -0.979 -1.011"]}, "run_times": ["search by a learned potential (OrbMol-v2) plus a model of solvation (24 atoms): 699 s on 32 vCPUs (AMD EPYC).", "convergence of saddles, with the descents to their ends, by B3LYP-D4 in C-PCM water, in PySCF, 7 runs (24 atoms): 80 to 999 s each on 8 vCPUs (AMD EPYC, Intel Xeon).", "relaxation of the lowest candidates by B3LYP-D4 in C-PCM water, in PySCF, 3 runs (24 atoms): 226 to 314 s each on 8 vCPUs (AMD EPYC, Intel Xeon).", "vibrations by B3LYP-D4 in C-PCM water, in PySCF, 5 runs (24 atoms): 545 to 755 s each on 16 vCPUs (AMD EPYC, Intel Xeon).", "search by a learned potential (OrbMol-v2) plus a model of solvation, 2 runs (12 atoms): 78 to 333 s each on 16 vCPUs (AMD EPYC).", "relaxation of the lowest candidates by B3LYP-D4 in C-PCM water, in PySCF, 5 runs (2 to 12 atoms): 12 to 109 s each on 4 vCPUs (AMD EPYC).", "vibrations by B3LYP-D4 in C-PCM water, in PySCF, 5 runs (2 to 12 atoms): 7 to 197 s each on 4 vCPUs (AMD EPYC).", "search by a learned potential (OrbMol-v2) plus a model of solvation, 3 runs (2 to 8 atoms): 11 to 142 s each on 4 vCPUs (AMD EPYC).", "def2-TZVPD single points in PySCF, in four functionals in SMD water, and in ωB97M-V also in C-PCM and a vacuum, 10 runs (2 to 24 atoms): 11 to 793 s each on 4 vCPUs (AMD EPYC, Intel Xeon)."]}